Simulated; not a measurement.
{"property": "capture of carriers at a defect's level", "host": "Hf₀.₅Zr₀.₅O₂ in hafnia's polar orthorhombic form, with Hf and Zr in alternate (001) planes", "formula": "HfZrO4", "space_group": "Pc", "defect": "La on a site of Zr", "symbol": "La_Zr", "level": "(0/-1)", "series": ["Capture at the levels of La_Zr in Hf₀.₅Zr₀.₅O₂ in hafnia's polar orthorhombic form, with Hf and Zr in alternate (001) planes", "Capture at the (0/-1) level of La_Zr in Hf₀.₅Zr₀.₅O₂ in hafnia's polar orthorhombic form, with Hf and Zr in alternate (001) planes, alone and with a neighbouring defect", "Capture at the (0/-1) level of defects on a site of Zr in Hf₀.₅Zr₀.₅O₂ in hafnia's polar orthorhombic form, with Hf and Zr in alternate (001) planes", "Capture at the (0/-1) level of La on a cation's site, in several hosts"], "method": "Every value is calculated by DFT, and not measured, in our plane-wave PAW DFT code. Each is under its method's name: the screened hybrid HSE06; DD-r²SCAN, which is r²SCAN with a share of 1/ε∞ = 0.205 of unscreened exact exchange; the middle-range hybrid HISS; or plain r²SCAN, whose gap is too narrow. The cell has 144 sites, on r²SCAN's lattice, with one mean-value k-point and smooth cutoffs centred on 510 eV (HSE06 and HISS) and 540 eV (DD-r²SCAN and r²SCAN). Each charge's start came from a search of many sites, shapes and spins in r²SCAN and HSE06, on an earlier build. HSE06 relaxed those starts. To find two states that a downhill path joins, one charge's structure is then given the other charge and relaxed. Each method relaxed both states at those spins, and followed each along the line through the minima, with closed shells kept unpolarised. Lower electronic states were searched for at both minima's structures, and not at the other points. The points take a looser SCF tolerance than the default, which moved a test's energy by under 0.2 meV. Where the carrier leaves its orbital on the defect, the difference of the two curves is extended as a straight line. Levels have Kumagai and Oba's correction (Phys. Rev. B 89, 195205), and count from that method's own band edges. The ions beyond the cell are added, as a second vibration that a point charge displaces, to the relaxation energies, Huang–Rhys factors, light, barriers and cross-sections. Cross-sections follow Alkauskas, Yan and Van de Walle (Phys. Rev. B 90, 075202), on each method's anharmonic curves. All take HSE06's electron–phonon coupling with the bands within 26 meV of the edge, uncorrected for the cell's charge, and a point charge's Sommerfeld factor at HSE06's harmonic mean mass. That analysis is by our own code. There is no spin–orbit coupling, dispersion term, vibrational entropy or narrowing of the gap by vibrations.", "lab_check": {"result": "This kind missed most of the marks that were set before it was compared with measurements. Only its levels passed. The figures are HSE06's, mostly for Si, Ge and GaN, and no gate oxide or silicon nitride was checked.", "levels": "Passed in HSE06 and DD-r²SCAN, and missed in the other two. 55 of 57 were found, and missed by 0.13 eV on average (10% of the gap), and by up to 0.67. DD-r²SCAN's missed by 0.13, HISS's by 0.18 and r²SCAN's by 0.28. Differences within a host missed by 0.14 eV, which is 90% of their mean size, though those over 0.2 eV had the right sign in 93% of pairs. The only three in oxides (Ga₂O₃ and ZnO) were all about 0.4 eV too shallow (34 to 71% of their depth). HSE06's gaps of GaN and AlN are 8% too narrow, and the other hybrids' 5 to 16% too wide. Oxides' gaps may be further off.", "relaxation_energies": "Missed. 20 were too large by 0.17 eV on average (53% of the measured mean), as an offset and not a factor, and the other hybrids' were larger still. In GaN about 0.07 eV of that comes from how the measured ones are defined. Changes within a host were good to 28%, and those over 0.1 eV had the right sign in 96% of pairs. Ten phonon energies were 37% too low, largely as they leave out the ions beyond the cell.", "light": "Missed. All 16 energies were too low, by 0.45 eV on average (17%; DD-r²SCAN's missed by 12% and HISS's by 11%) and by up to 1.3 in ZnO, though changes over 0.2 eV within a host all had the right sign. Ten widths in GaN were within 11% on average, but their order was unreliable.", "cross_sections": "Missed badly. 30 of 44 got a value. The 16 that release under three times their relaxation energy were off by a median factor of 10, and by up to 10⁵. The other 14 were off by a median factor of about 6,000, and by up to 10¹⁰ or more, nearly all too low, as were all 7 at attractive centres.", "barriers": "Missed. The cross-sections' own had a value for only 11, which missed by 0.02 eV on average, or as much as their size. Of the 16 classical barriers on the curves, 8 were under 0.1 eV, and the rest were 0.12 to 2.3 eV. So a high barrier or a small cross-section here doesn't show that the real capture is slow."}, "known_error": "A random sample, of 69 levels of 25 defects, was repeated in HSE06 in a cell about twice as large, at one k-point. In gaps over 2 eV the levels moved by 0.3% of the gap on average, the relaxation energies by 1.5% of their mean and the barriers by 5% of theirs. In narrower gaps those were 1.3%, 7% and 27%, the last mostly in a few cases. Cross-sections typically moved under twofold, but at worst by over 10⁵ (in Ge). By the later, fuller set of those repeats, about one in nine distances between the minima, and one in seven Huang–Rhys factors, moved by 10% or more. Searching 26 crossings in all coordinates changed their barriers by about 20% of their mean, and lowered 5 by over 0.1 eV. In a small cell, VASP's HSE06 repeated 172 sums of the two relaxation energies to 0.3% of their mean in the wider gaps, and to 0.5% in the narrower. In one more it ended in another electronic state, and was 55% higher. A barrier that rests on an extended curve is rough. Searching 61 defects again, with three times the random moves, found a lower state at 7 of their 183 stable charges (4%).", "definitions": "Q is the mass-weighted distance along the straight line from the higher charge's minimum (x = 0) to the lower's (x = 1). A charge's relaxation energy is its energy at the other's structure above its own minimum. Its phonon energy is from the cell's curvature along Q about that minimum, and its Huang–Rhys factor counts the phonons in its relaxation. A barrier on the curves is the least classical energy at which the two states meet, with the carrier at its band's edge. Tunnelling or a crossing off the line can make a real activation energy far lower, and a repulsive centre's field adds to it. Marcus's is (released − λ)²/4λ, for the mean relaxation energy λ, where the two are within twofold. A capture is inverted if it releases more than the final charge's relaxation energy. Light's energies are vertical ones, between the level and that band's edge. They're given where they lie in the gap and both charges keep the carrier on the defect, and don't show that it glows. A width is at half height, for a Gaussian. It takes one vibration along the line for all those in the cell, and so is narrower than they would give wherever soft and stiff ones both take part. A cross-section is for direct capture by many phonons alone, into one final structure, and is the coefficient over √(3kT/m), with the density-of-states mass. It leaves out capture through excited or hydrogen-like states, other vibrations, Auger capture and light, so a real one can be far larger. The carrier is taken to be in its band, though many oxides trap holes by themselves. A host's atom between the sites, with an empty site beside it, has sometimes just swung aside by about 1 Å, with its bonds whole. A small v is a vacancy.", "notes_with_values_in_HSE06_unless_they_name_another_method": ["In this host HSE06 traps a hole with no defect, about 0.35 eV from its band's edge. So a defect binds one only by as much as its level is deeper than that.", "Some of these results are doubtful; see the notes after them."], "band_gap_eV": {"HSE06": 5.62, "DD-r²SCAN": 6.33, "HISS": 6.49, "r²SCAN": 4.47}, "level_above_valence_band_eV": {"HSE06": 0.75, "DD-r²SCAN": 1.11, "HISS": 1.18, "r²SCAN": 0.15}, "distance_between_the_minima_u½Å": {"HSE06": 2.9, "DD-r²SCAN": 2.89, "HISS": 2.94, "r²SCAN": 2.53}, "longest_move_of_an_atom_Å": {"HSE06": 0.24, "DD-r²SCAN": 0.24, "HISS": 0.25, "r²SCAN": 0.2}, "part_of_each_relaxation_energy_from_ions_beyond_the_cell_eV": 0.29, "states": [{"charge": 0, "net_spin_μB": 1, "structure_in_HSE06": "One La lies on a 7-fold site of Zr, with 8 O at 2.29 to 2.94 Å.", "relaxation_is_a_rough_one_from_an_extended_curve_in": "HSE06, DD-r²SCAN and r²SCAN", "relaxation_energy_eV": {"HSE06": 1.09, "DD-r²SCAN": 1.18, "HISS": 1.31, "r²SCAN": 0.71}, "phonon_energy_meV": {"HSE06": 32, "DD-r²SCAN": 33, "HISS": 35, "r²SCAN": 26}, "Huang_Rhys_factor": {"HSE06": 28.0, "DD-r²SCAN": 30.0, "HISS": 33.0, "r²SCAN": 20.0}}, {"charge": -1, "net_spin_μB": 0, "structure_in_HSE06": "One La lies on a 7-fold site of Zr, with 8 O at 2.22 to 2.96 Å.", "relaxation_energy_eV": {"HSE06": 1.56, "DD-r²SCAN": 1.61, "HISS": 1.73, "r²SCAN": 1.18}, "phonon_energy_meV": {"HSE06": 35, "DD-r²SCAN": 35, "HISS": 36, "r²SCAN": 34}, "Huang_Rhys_factor": {"HSE06": 40.0, "DD-r²SCAN": 41.0, "HISS": 43.0, "r²SCAN": 30.0}}], "electron_capture": {"reaction": "La_Zr(0) + e⁻ → La_Zr(-1)", "centre": "neutral", "energy_released_eV": {"HSE06": 4.87, "DD-r²SCAN": 5.22, "HISS": 5.32, "r²SCAN": 4.32}, "Marcus's_barrier_eV": {"HSE06": 2.37, "DD-r²SCAN": "over 2.5", "HISS": 2.37, "r²SCAN": "over 2.5"}, "emitted_light_eV": {"HSE06": 3.3, "DD-r²SCAN": 3.61, "HISS": 3.58, "r²SCAN": 3.14}, "its_width_at_0_K_eV": {"HSE06": 0.65, "DD-r²SCAN": 0.66, "HISS": 0.69, "r²SCAN": 0.6}, "doubts_on_the_cross_section": "In HSE06 the capture releases over three times its relaxation energy, where one vibration gives far too little, and other routes usually take over.", "direct_multiphonon_cross_section_at_300_K_cm²": {"HSE06": "under 1e-24", "DD-r²SCAN": "under 1e-24", "HISS": "under 1e-24", "r²SCAN": "under 1e-24"}, "in_HSE06": {"coupling_eV_per_u½Å": 0.018, "coupling_taken_at": "La_Zr(0)", "Sommerfeld_factor_at_300_K": 1.0}}, "hole_capture": {"reaction": "La_Zr(-1) + h⁺ → La_Zr(0)", "centre": "attractive", "energy_released_eV": {"HSE06": 0.75, "DD-r²SCAN": 1.11, "HISS": 1.18, "r²SCAN": 0.15}, "barrier_rests_on_an_extended_curve_in": "HSE06, DD-r²SCAN and r²SCAN", "barrier_on_the_curves_eV": {"HSE06": 0.03, "DD-r²SCAN": 0.0, "HISS": 0.01}, "Marcus's_barrier_eV": {"HSE06": 0.06, "DD-r²SCAN": 0.01, "HISS": 0.02, "r²SCAN": 0.17}, "absorbed_light_that_frees_the_carrier_eV": {"HSE06": 2.32, "DD-r²SCAN": 2.72, "HISS": 2.91, "r²SCAN": 1.33}, "doubts_on_the_cross_section": "A value over 1.7e-14 cm² passes what s-wave scattering allows at 300 K, so it only shows that the capture is very fast.", "direct_multiphonon_cross_section_at_300_K_cm²": {"HSE06": 7.8e-14, "DD-r²SCAN": 2.2e-13, "HISS": 2.2e-13, "r²SCAN": 2.3e-15}, "its_range_among_the_hybrids_in_decades": 0.5, "in_HSE06": {"coupling_eV_per_u½Å": 0.031, "coupling_taken_at": "La_Zr(0)", "Sommerfeld_factor_at_300_K": 9.0, "coefficient_at_300_K_cm³_per_s": 5.8e-07, "cross_section_cm²": {"150 K": 1.4e-13, "450 K": 5.6e-14}, "its_activation_energy_near_300_K_eV": -0.02}}, "agreement_between_methods": {"the_level_lies": {"in the gap's lower half": "HSE06, DD-r²SCAN, HISS and r²SCAN"}, "the_lower_barrier_on_the_curves_is": {"the hole's": "HSE06, DD-r²SCAN, HISS and r²SCAN"}, "the_electron's_capture_is": {"inverted": "HSE06, DD-r²SCAN, HISS and r²SCAN"}, "the_hole's_capture_is": {"not inverted": "HSE06, DD-r²SCAN, HISS and r²SCAN"}, "range_of_λ_among_the_hybrids_as_percent_of_its_mean": 14}, "atoms_in_HSE06": {"orbital_that_takes_the_carrier": "By Löwdin's projections at x = 0.5 and one k-point, which can make like atoms differ, it has 42% on O2 (mostly p), 30% on O8 (mostly p) and 6% on La1 (mostly p), and 8% on the half of the atoms that is furthest from the defect.", "bonds_and_near_distances_that_change_most_Å_from_0_to_-1": ["O2–O8 2.07 → 2.40", "Hf2–O8 2.191 → 2.068", "O2–La1 2.318 → 2.221", "O11–Hf1 2.154 → 2.248", "O12–Zr1 2.050 → 2.133", "Hf1–O2 2.088 → 2.011", "Zr1–O2 2.120 → 2.047"], "columns": "atom | place at x = 0, in Å from the defect's middle | move to x = 1, in Å | moments at x = 0 and 1, in μB | Bader charges likewise", "nearest_atoms": ["La1 | 0.00 0.00 0.00 | -0.01 -0.04 0.01 | 0.05 0.00 | 2.20 2.19", "O1 | 1.40 -1.24 1.33 | 0.01 -0.02 0.03 | 0.00 0.00 | -1.38 -1.38", "O2 | 0.80 2.02 -0.81 | 0.04 -0.22 -0.07 | 0.49 0.00 | -1.04 -1.36", "O4 | -0.74 0.93 2.05 | -0.01 -0.01 0.02 | 0.00 0.00 | -1.37 -1.37", "O5 | -1.25 -1.57 -1.36 | -0.02 -0.02 -0.01 | 0.00 0.00 | -1.39 -1.39", "O7 | -1.39 -1.52 1.31 | -0.04 -0.03 0.03 | 0.01 0.00 | -1.37 -1.38", "Zr1 | 2.66 2.58 0.04 | -0.12 0.03 -0.11 | 0.00 0.00 | 2.74 2.73", "Hf1 | 0.18 2.62 -2.71 | 0.06 -0.01 0.09 | 0.00 0.00 | 2.75 2.76", "O9 | 1.94 -3.57 1.78 | 0.01 -0.01 0.00 | 0.00 0.00 | -1.38 -1.38", "O10 | 1.96 6.59 -3.29 | -0.02 0.01 0.00 | 0.00 0.00 | -1.38 -1.38", "O11 | -1.37 3.58 -3.87 | 0.00 0.01 0.02 | 0.00 0.00 | -1.39 -1.39", "O12 | 3.94 3.59 1.29 | -0.03 -0.02 -0.04 | 0.00 0.00 | -1.39 -1.40", "Hf2 | 2.90 4.95 -2.59 | -0.03 0.00 0.00 | 0.02 0.00 | 2.77 2.77"]}, "curves_in_HSE06": {"columns": "x | Q in u½Å | the cell's energy in eV above its own minimum, of La_Zr(0) | of La_Zr(-1). Brackets mark a point that the curve leaves out, as one charge's electrons are changing their state there or before it, and a dash one that wasn't obtained.", "points": ["-1.42 | -4.11 | 2.612 | (7.859)", "-1.07 | -3.10 | 1.417 | 5.807", "-0.72 | -2.10 | 0.620 | 3.976", "-0.38 | -1.11 | 0.163 | 2.501", "0.00 | 0.00 | 0.000 | 1.278", "0.25 | 0.73 | 0.062 | 0.708", "0.50 | 1.45 | 0.231 | 0.310", "0.75 | 2.18 | 0.470 | 0.076", "1.00 | 2.90 | (0.668) | 0.000", "1.71 | 4.96 | – | 0.596", "2.09 | 6.07 | – | 1.398", "2.49 | 7.23 | – | 2.600"]}, "host_crystal": {"primitive_cell_Å": ["0.0000 5.0511 0.0000", "-0.0077 0.0000 5.0781", "5.2654 0.0000 -0.0080"], "supercell_matrix": [[-2, 1, -1], [1, -2, -1], [-1, -2, 1]], "nearest_image_Å": 12.5, "means_over_directions_in_r²SCAN": {"optical_permittivity": 4.88, "static_permittivity": 23.6, "mean_longitudinal_optical_phonon_meV": 83}, "masses_of_one_band_and_valley_in_HSE06": {"electron": {"density_of_states": 1.8, "harmonic_mean": 1.8}, "hole": {"density_of_states": 2.5, "harmonic_mean": 1.7}}}, "notes_on_the_results": {"notes_with_values_in_HSE06_unless_they_name_another_method": ["The search for starts, in HSE06 or r²SCAN, met a state well under its own lowest La_Zr(0), at this charge or another, in which the host had rearranged further or another defect had formed. That state wasn't taken as a start."]}, "run_times": ["HSE06 relaxation and search for lower electronic states in our DFT code, 3 runs (144 atoms): 27 to 29 s each on one H100.", "HSE06 in our DFT code: both charges' relaxations, the points of both curves, and the searches for lower electronic states (144 atoms): 207 s on one H100.", "HSE06 relaxation of the perfect supercell, and band edges in the primitive cell, in our DFT code (144 atoms): 24 s on one H200.", "HSE06 electron–phonon couplings with the band edges in our DFT code (144 atoms): 146 s on one H100.", "DD-r²SCAN in our DFT code: both charges' relaxations, the points of both curves, and the searches for lower electronic states (144 atoms): 244 s on one H100.", "DD-r²SCAN relaxation of the perfect supercell, and band edges in the primitive cell, in our DFT code (144 atoms): 24 s on one H200.", "HISS in our DFT code: both charges' relaxations, the points of both curves, and the searches for lower electronic states (144 atoms): 316 s on one H100.", "HISS relaxation of the perfect supercell, and band edges in the primitive cell, in our DFT code (144 atoms): 34 s on one H200.", "r²SCAN in our DFT code: both charges' relaxations, the points of both curves, and the searches for lower electronic states (144 atoms): 903 s on 32 vCPUs (AMD EPYC 9755).", "r²SCAN relaxation of the perfect supercell, and band edges in the primitive cell, in our DFT code (144 atoms): 17 s on 32 vCPUs (AMD EPYC)."]}